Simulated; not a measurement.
{"formula": "Zr2NiPdCu2Ga2", "space_group": "P-4m2", "property": "electric field gradients and quadrupole couplings", "method": {"name": "r²SCAN", "program": "our DFT code", "known_error": "In our tests on 74 crystals, 83 quadrupole couplings of various elements lay typically 10% from the measured ones, and within 25% four times in five, though small ones can be far off."}, "notes": ["The gradients are for atoms at rest. Vzz is the tensor's principal value of largest size. A coupling is the size of eQVzz/h, for the isotope's tabulated quadrupole moment Q (Stone, IAEA, INDC(NDS)-0833, 2021). A site's number counts its element's sites in the structure's order.", "The gradient at Pd is what is left of large parts that cancel. In our repeats of gradients over 0.3 × 10²¹ V/m² that passed our other checks, our DFT code's and VASP's sizes differed by over a quarter at 3 of 36 sites of Pd and 12 of 55 of Pt.", "The gradient at Ni is less sure than the known error says. In our repeats of gradients over 0.3 × 10²¹ V/m² that passed our other checks, our DFT code's and VASP's sizes differed by over a quarter at 17 of 48 sites of Ni and 12 of 44 of Ir, against 4% of all others."], "caution": "Some of these results are doubtful; see the notes after them.", "values": {"sites": {"Zr": {"Vzz_1e21_V_per_m2": -0.89, "asymmetry": 0.52, "isotope": "91Zr", "quadrupole_coupling_size_MHz": 3.77, "highest_NQR_line_MHz": 1.08}, "Ni": {"Vzz_1e21_V_per_m2": 0.19, "asymmetry": 0.0, "isotope": "61Ni", "quadrupole_coupling_size_MHz": 0.729, "highest_NQR_line_MHz": 0.364}, "Pd": {"Vzz_1e21_V_per_m2": -0.19, "asymmetry": 0.0, "isotope": "105Pd", "quadrupole_coupling_size_MHz": 2.97, "highest_NQR_line_MHz": 0.89}, "Cu1": {"Vzz_1e21_V_per_m2": 0.6, "asymmetry": 0.0, "Vzz_axis": "along c", "isotope": "63Cu", "quadrupole_coupling_size_MHz": 3.17, "highest_NQR_line_MHz": 1.59}, "Cu2": {"Vzz_1e21_V_per_m2": -0.02}, "Ga": {"Vzz_1e21_V_per_m2": 0.82, "asymmetry": 0.33, "isotope": "69Ga", "quadrupole_coupling_size_MHz": 3.41, "highest_NQR_line_MHz": 1.73}}}, "structure": {"cell": {"a": 4.361, "c": 6.307}, "sites": [["Zr", "2g", 0, 0.5, 0.2378], ["Ni", "1a", 0, 0, 0], ["Pd", "1c", 0.5, 0.5, 0.5], ["Cu", "1b", 0.5, 0.5, 0], ["Cu", "1d", 0, 0, 0.5], ["Ga", "2g", 0, 0.5, 0.7585]], "relaxed_in": "r²SCAN", "starting_structure": "a calculated one from the Open Quantum Materials Database"}, "ground_state": {"method": "r²SCAN", "program": "our DFT code", "energy_above_hull_meV_per_atom": 70, "magnetic_order": "none"}, "notes_on_the_results": {"notes": ["At Cu2, a coarser mesh of k-points changes the gradient by 87%.", "By Löwdin's projections, Cu1's d orbitals hold 9.68 electrons, and dxy + dx²−y² − (dxz + dyz)/2 − dz² is 0.00, with z along the axis of Vzz; Cu2's d orbitals hold 9.70 electrons, and dxy + dx²−y² − (dxz + dyz)/2 − dz² is 0.00, with z along the axis of Vzz. These counts move charge from anions to cations, so they compare only between sites with like neighbours, and to about 0.03 electron. A positive imbalance makes Vzz more positive, but uneven p orbitals, which aren't counted, often outweigh it.", "At Zr, Ni, Pd and Ga, a coarser mesh of k-points may change the gradient by up to a quarter, or by 0.04 × 10²¹ V/m² where it is small.", "At Cu2 the asymmetry comes out as 0.00, with Vzz along c, and 63Cu's coupling and highest NQR line as 0.101 and 0.051 MHz. Only Vzz is given as a value, and it shows only that the gradient is near zero, since in a metal so small a one may be mostly the k-mesh's noise."]}, "run_times": {"this_property": ["Our DFT code, r²SCAN single point with electric field gradients (8 atoms, 3,042 k-points): 20 s on 16 vCPUs (AMD EPYC).", "Our DFT code, r²SCAN single point with electric field gradients (8 atoms, 1,536 k-points): 74 s on 4 vCPUs (AMD EPYC).", "Our DFT code, r²SCAN single point (8 atoms, 720 k-points): 42 s on 4 vCPUs (AMD EPYC).", "Together these used 13 vCPU-minutes."]}}